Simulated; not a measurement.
{"formula": "GdFe3(BO3)4", "space_group": "R32", "property": "a calculation that gave no result", "of": "relaxed structure and ground state", "method": {"name": "r²SCAN", "program": "ABINIT 10.8.3", "in_general": "The crystal is relaxed with density functional theory in ABINIT, a plane-wave PAW code, using r²SCAN, a meta-GGA functional, with spin. DFT starts from a learned potential's guess (PET-MAD or PET-OMat) where that lies near the starting structure, and from the starting structure too where the guess goes far. A few collinear magnetic orders are tried wherever a moment survives, and the relaxation keeps the starting symmetry unless such an order lowers it. All this is at 0 K, for perfectly ordered crystals, without zero-point energy, spin–orbit coupling, a Hubbard U or long-range dispersion forces. ABINIT's PAW files are the JTH set, which was made with PBE."}, "notes": ["Its times may leave out other runs that it had begun."], "structure": {"relaxed_in": null, "starting_structure": "a measured one from the Crystallography Open Database", "before_relaxation": {"space_group": "R32", "cell": {"a": 9.52, "c": 7.544}, "sites": [["Gd", "3a", 0, 0, 0], ["Fe", "9d", 0.5499, 0, 0], ["B", "3b", 0, 0, 0.5], ["B", "9e", 0.4474, 0, 0.5], ["O", "9e", 0.5913, 0, 0.5], ["O", "9e", 0.8558, 0, 0.5], ["O", "18f", 0.0254, 0.2125, 0.1824]]}}, "notes_on_the_results": {"notes": ["The electrons did not reach self-consistency."]}, "run_times": {"this_calculation": ["ABINIT, r²SCAN single point, with its SCF unconverged, 2 runs (20 atoms, 3×3×3 k-mesh, spin-polarised, light settings): 78 to 87 min each on 16 vCPUs (Intel Xeon).", "ABINIT, check of an input that wasn't run, unfinished: 2 s on 16 vCPUs (Intel Xeon).", "Together these used 44 vCPU-hours."]}}